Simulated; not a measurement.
{"formula": "LaSiBO5", "space_group": "P3_1", "property": "Raman spectrum", "method": {"name": "harmonic modes at Γ, from force constants, Born charges and Raman tensors by perturbation theory in r²SCAN, with Placzek's formula for a powder's areas at 532 nm and 300 K, off resonance", "program": "The DFT code, with our own scripts for the modes, their symmetries and their areas", "known_error": "In our tests on 40 insulators, half of 110 measured Raman lines were met within 1.4%, and nine in ten within 7%; the line of largest area was the one that is measured strongest in 8 of 10 crystals (whose spectra we took from memory), and no efficiency was set against a measured one."}, "notes": ["Strongest means of largest area. Widths aren't calculated, and a narrow line may stand taller.", "Only a few kinds of bond are examined in naming a mode's motion, so it may also stretch others.", "Polar modes are given at their transverse frequencies, with only the Raman area that is scattered within about 15 cm⁻¹ of those. Their longitudinal and oblique waves scatter at other frequencies, and are left out of the lines, the total and the shares.", "Stability away from Γ wasn't calculated.", "The remaining notes are on the crystal's structure and ground state.", "The gap in r²SCAN is typically 20 to 30% too narrow, by our tests."], "caution": "Some of these results are doubtful; see the notes after them.", "values": {"lines_allowed_by_symmetry": 46, "strongest_line_cm-1": 399, "strongest_line_percent_of_area": 14, "strongest_line_efficiency_1e-9_per_cm_per_sr": 19, "total_efficiency_1e-9_per_cm_per_sr": 140, "lines": [{"frequency_cm-1": 77, "symmetry": "A", "area_percent_of_strongest": 9, "kinetic_energy_and_motion": "La 60%, O 36%"}, {"frequency_cm-1": 98, "symmetry": "E", "area_percent_of_strongest": 14, "kinetic_energy_and_motion": "La 69%, O 26%"}, {"frequency_cm-1": 112, "symmetry": "E", "area_percent_of_strongest": 34, "kinetic_energy_and_motion": "La 68%, O 28%"}, {"frequency_cm-1": 121, "symmetry": "A", "area_percent_of_strongest": "<1", "kinetic_energy_and_motion": "La 61%, O 32%"}, {"frequency_cm-1": 142, "symmetry": "A", "area_percent_of_strongest": 11, "kinetic_energy_and_motion": "O 55%, La 24%, Si 17%"}, {"frequency_cm-1": 145, "symmetry": "E", "area_percent_of_strongest": 8, "kinetic_energy_and_motion": "La 49%, O 45%"}, {"frequency_cm-1": 151, "symmetry": "A", "area_percent_of_strongest": 9, "kinetic_energy_and_motion": "O 66%, La 28%"}, {"frequency_cm-1": 176, "symmetry": "A", "area_percent_of_strongest": "<1", "kinetic_energy_and_motion": "O 52%, La 38%"}, {"frequency_cm-1": 178, "symmetry": "E", "area_percent_of_strongest": 2, "kinetic_energy_and_motion": "O 54%, La 37%"}, {"frequency_cm-1": 199, "symmetry": "A", "area_percent_of_strongest": "<1", "kinetic_energy_and_motion": "O 58%, La 29%"}, {"frequency_cm-1": 201, "symmetry": "E", "area_percent_of_strongest": "<1", "kinetic_energy_and_motion": "O 75%"}, {"frequency_cm-1": 248, "symmetry": "E", "area_percent_of_strongest": 14, "kinetic_energy_and_motion": "O 80%"}, {"frequency_cm-1": 249, "symmetry": "A", "area_percent_of_strongest": 4, "kinetic_energy_and_motion": "O 94%"}, {"frequency_cm-1": 277, "symmetry": "E", "area_percent_of_strongest": 1, "kinetic_energy_and_motion": "O 80%, Si 18%"}, {"frequency_cm-1": 300, "symmetry": "A", "area_percent_of_strongest": 42, "kinetic_energy_and_motion": "O 94%"}, {"frequency_cm-1": 310, "symmetry": "E", "area_percent_of_strongest": 81, "kinetic_energy_and_motion": "O 82%, Si 15%"}, {"frequency_cm-1": 337, "symmetry": "A", "area_percent_of_strongest": "<1", "kinetic_energy_and_motion": "O 86%"}, {"frequency_cm-1": 364, "symmetry": "A", "area_percent_of_strongest": 17, "kinetic_energy_and_motion": "O 87%"}, {"frequency_cm-1": 364, "symmetry": "E", "area_percent_of_strongest": 28, "kinetic_energy_and_motion": "O 90%"}, {"frequency_cm-1": 399, "symmetry": "A", "area_percent_of_strongest": 100, "kinetic_energy_and_motion": "O 86%"}, {"frequency_cm-1": 401, "symmetry": "E", "area_percent_of_strongest": 14, "kinetic_energy_and_motion": "O 80%, Si 16%"}, {"frequency_cm-1": 442, "symmetry": "E", "area_percent_of_strongest": 15, "kinetic_energy_and_motion": "O 70%, Si 24%"}, {"frequency_cm-1": 467, "symmetry": "A", "area_percent_of_strongest": 24, "kinetic_energy_and_motion": "O 56%, Si 44%"}, {"frequency_cm-1": 480, "symmetry": "E", "area_percent_of_strongest": 12, "kinetic_energy_and_motion": "O 84%"}, {"frequency_cm-1": 484, "symmetry": "A", "area_percent_of_strongest": 3, "kinetic_energy_and_motion": "O 69%, Si 25%"}, {"frequency_cm-1": 528, "symmetry": "E", "area_percent_of_strongest": 2, "kinetic_energy_and_motion": "O 87%"}, {"frequency_cm-1": 528, "symmetry": "A", "area_percent_of_strongest": 1, "kinetic_energy_and_motion": "O 73%, B 21%"}, {"frequency_cm-1": 559, "symmetry": "E", "area_percent_of_strongest": 14, "kinetic_energy_and_motion": "O 58%, Si 31%"}, {"frequency_cm-1": 606, "symmetry": "A", "area_percent_of_strongest": 3, "kinetic_energy_and_motion": "O 71%, B 17%"}, {"frequency_cm-1": 642, "symmetry": "E", "area_percent_of_strongest": 6, "kinetic_energy_and_motion": "O 91%"}, {"frequency_cm-1": 668, "symmetry": "A", "area_percent_of_strongest": 8, "kinetic_energy_and_motion": "O 93%"}, {"frequency_cm-1": 736, "symmetry": "E", "area_percent_of_strongest": 8, "kinetic_energy_and_motion": "O 58%, B 38%"}, {"frequency_cm-1": 820, "symmetry": "E", "area_percent_of_strongest": "<1", "kinetic_energy_and_motion": "O 57%, B 26%, Si 17%"}, {"frequency_cm-1": 826, "symmetry": "A", "area_percent_of_strongest": "<1", "kinetic_energy_and_motion": "O 63%, Si 33%"}, {"frequency_cm-1": 857, "symmetry": "A", "area_percent_of_strongest": 1, "kinetic_energy_and_motion": "B 76%, O 20%; stretches B–O"}, {"frequency_cm-1": 868, "symmetry": "E", "area_percent_of_strongest": "<1", "kinetic_energy_and_motion": "O 62%, B 20%, Si 18%"}, {"frequency_cm-1": 902, "symmetry": "A", "area_percent_of_strongest": 85, "kinetic_energy_and_motion": "O 76%, B 22%"}, {"frequency_cm-1": 919, "symmetry": "E", "area_percent_of_strongest": 10, "kinetic_energy_and_motion": "O 67%, B 17%, Si 16%; stretches B–O"}, {"frequency_cm-1": 954, "symmetry": "A", "area_percent_of_strongest": 13, "kinetic_energy_and_motion": "O 52%, Si 24%, B 24%"}, {"frequency_cm-1": 974, "symmetry": "E", "area_percent_of_strongest": 2, "kinetic_energy_and_motion": "O 60%, B 31%"}, {"frequency_cm-1": 981, "symmetry": "A", "area_percent_of_strongest": 1, "kinetic_energy_and_motion": "O 53%, B 42%; stretches B–O"}, {"frequency_cm-1": 1008, "symmetry": "A", "area_percent_of_strongest": 6, "kinetic_energy_and_motion": "O 54%, Si 45%"}, {"frequency_cm-1": 1018, "symmetry": "E", "area_percent_of_strongest": 82, "kinetic_energy_and_motion": "O 51%, Si 39%"}, {"frequency_cm-1": 1027, "symmetry": "A", "area_percent_of_strongest": 15, "kinetic_energy_and_motion": "B 54%, O 44%; stretches B–O"}, {"frequency_cm-1": 1028, "symmetry": "E", "area_percent_of_strongest": 22, "kinetic_energy_and_motion": "B 55%, O 35%; stretches B–O"}, {"frequency_cm-1": 1142, "symmetry": "E", "area_percent_of_strongest": 4, "kinetic_energy_and_motion": "B 48%, O 48%; stretches B–O"}], "optical_modes_by_where_symmetry_allows_them": {"Raman and infrared": "23A + 23E"}, "mean_electronic_permittivity": 3.27}, "structure": {"cell": {"a": 6.89, "c": 6.738}, "sites": [["La", "3a", -0.0008, 0.4094, 0], ["Si", "3a", 0.4155, 0.002, 0.1683], ["B", "3a", 0.0122, 0.8989, 0.979], ["O", "3a", 0.0524, 0.0011, 0.7851], ["O", "3a", 0.1348, 0.6068, 0.6611], ["O", "3a", 0.1532, 0.3465, 0.361], ["O", "3a", 0.3324, 0.1414, 0.3136], ["O", "3a", 0.5458, 0.3987, 0.6716]], "relaxed_in": "r²SCAN", "starting_structure": "a calculated one from the Materials Project"}, "ground_state": {"method": "r²SCAN", "program": "dft", "energy_above_hull_meV_per_atom": 0, "magnetic_order": "none"}, "notes_on_the_results": {"notes": ["The line at 902 cm⁻¹ is 85% as strong as the strongest, so a small error could make them change places.", "In the vibration at 399 cm⁻¹, with the largest move of an atom taken as 0.1 Å, the first-order changes of length include 0.00 to +0.03 Å for B–O (1.44 to 1.51 Å long, and changing most at 1.50) and −0.07 to +0.09 Å for La–O (2.41 to 2.77 Å long, and changing most at 2.72).", "For the three strongest lines, the sites with at least 15% of the kinetic energy are: O4 (26%), O3 (23%) and O5 (23%) in the A line at 399 cm⁻¹; O5 (25%), O2 (22%) and B (22%) in the A line at 902 cm⁻¹; Si (39%), O5 (23%) and O2 (20%) in the E line at 1018 cm⁻¹. An element's sites are numbered in the structure's order."]}, "run_times": {"this_property": ["r²SCAN DFPT Γ-point phonons, permittivity and Born charges with their ground state (24 atoms, 4×4×4 k-mesh, further k-points of its own for the field's response): 89 s on 16 vCPUs (Intel Xeon).", "r²SCAN DFPT Raman tensors and χ⁽²⁾ with their ground state (24 atoms, 3×3×3 k-mesh, further k-points of its own for the field's response): 1.9 min on 16 vCPUs (Intel Xeon).", "Together these used 53 vCPU-minutes."]}}